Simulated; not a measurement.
{"series": "Ions by the loss of Cl from CrOₙCl2, in the gas", "what_changes": "the number of O ligands, n", "about": "These values are gathered from the members' own records, and the series may have further members that aren't given here. A pair of members is compared in the methods that have both. The methods disagree on it if two put it in opposite orders, each by more than any stated margin, and it's otherwise too close to tell if one is within that margin. Signs are counted likewise. A percentage is null where the mean size is within the margin. Agreement between methods doesn't show that they're right.", "quantities": [{"quantity": "the threshold at 0 K of dissociative attachment, with the electron on what is lost, in eV", "methods_and_checks": ["A threshold is the least energy that an electron has to bring for the parts at rest, with no barrier or resonance calculated, and a negative one means that the step gives out energy. Single points in PySCF, in a triple-zeta basis with diffuse functions (quadruple zeta for CCSD(T)), on ωB97X-D3(BJ) structures, with a shared spin–orbit shift and, unless the value is vertical, zero-point energy. A member may never have been made. Each ion has the lowest form that any start reached. Other isomers weren't searched for, and may lie lower. Thresholds of attachment aren't checked against measurements."], "members": [{"member": "e⁻ + CrCl2 → CrCl + Cl⁻", "ωB97M-V": 0.22, "PBE0-D3(BJ)": 0.23, "r²SCAN-D4": 0.26, "B2GP-PLYP-D3(BJ)": 0.24, "CCSD(T)": 0.4}, {"member": "e⁻ + CrOCl2 → CrOCl + Cl⁻", "note": "In the reference determinant of B2GP-PLYP-D3(BJ), CrOCl2 is a mixture of spins (⟨S²⟩ is 2.37, against 2.00 for a pure triplet), which makes B2GP-PLYP-D3(BJ) less sure. In the reference determinant of B2GP-PLYP-D3(BJ), CrOCl is a mixture of spins (⟨S²⟩ is 4.22, against 3.75 for a pure quartet), which makes B2GP-PLYP-D3(BJ) less sure.", "ωB97M-V": -0.04, "PBE0-D3(BJ)": 0.06, "r²SCAN-D4": 0.28, "B2GP-PLYP-D3(BJ)": 0.49, "CCSD(T)": 0.22}, {"member": "e⁻ + CrO2Cl2 → CrO2Cl + Cl⁻", "note": "ωB97M-V is 0.76 eV from CCSD(T) for this value, so the main value is unsure. CCSD(T) is unsure, since its triples move it by 1.08 eV for this value. Its own record has more doubts.", "ωB97M-V": -0.85, "PBE0-D3(BJ)": -0.61, "r²SCAN-D4": -0.16, "B2GP-PLYP-D3(BJ)": 2.78, "CCSD(T)": -0.09}], "agreement": {"margin": 0.05, "all methods": {"on_each_member's_sign": {"agree": 1, "disagree": 1, "too_close_to_tell": 1}, "on_each_pair's_order": {"agree": 0, "disagree": 3}}, "PBE0-D3(BJ) against ωB97M-V": {"on_each_member's_sign": {"agree": 2, "disagree": 0, "too_close_to_tell": 1}, "on_each_pair's_order": {"agree": 3, "disagree": 0}, "mean_difference": 0.117, "mean_absolute_difference_as_percent_of_the_mean_size": 31.5, "mean_absolute_difference_in_changes_between_members_as_percent_of_their_mean_size": 21.5}, "r²SCAN-D4 against ωB97M-V": {"on_each_member's_sign": {"agree": 2, "disagree": 0, "too_close_to_tell": 1}, "on_each_pair's_order": {"agree": 2, "disagree": 0, "too_close_to_tell": 1}, "mean_difference": 0.35, "mean_absolute_difference_as_percent_of_the_mean_size": 94.6, "mean_absolute_difference_in_changes_between_members_as_percent_of_their_mean_size": 60.7}, "B2GP-PLYP-D3(BJ) against ωB97M-V": {"on_each_member's_sign": {"agree": 1, "disagree": 1, "too_close_to_tell": 1}, "on_each_pair's_order": {"agree": 0, "disagree": 3}, "mean_difference": 1.39, "mean_absolute_difference_as_percent_of_the_mean_size": 376.6, "mean_absolute_difference_in_changes_between_members_as_percent_of_their_mean_size": 337.4}, "CCSD(T) against ωB97M-V": {"on_each_member's_sign": {"agree": 2, "disagree": 0, "too_close_to_tell": 1}, "on_each_pair's_order": {"agree": 3, "disagree": 0}, "mean_difference": 0.4, "mean_absolute_difference_as_percent_of_the_mean_size": 108.1, "mean_absolute_difference_in_changes_between_members_as_percent_of_their_mean_size": 54.2}}}, {"quantity": "the threshold at 0 K of dissociative ionisation, in eV", "methods_and_checks": ["A threshold is the least energy that an electron has to bring for the parts at rest, with no barrier or resonance calculated, and a negative one means that the step gives out energy. Single points in PySCF, in a triple-zeta basis with diffuse functions (quadruple zeta for CCSD(T)), on ωB97X-D3(BJ) structures, with a shared spin–orbit shift and, unless the value is vertical, zero-point energy. A member may never have been made. Each ion has the lowest form that any start reached. Other isomers weren't searched for, and may lie lower. The check that follows covers only the members that are marked as within it. On 16 measured thresholds of dissociative ionisation (of halomethanes, three hydrides and three carbonyls), ωB97M-V is off by a mean of 0.25 eV (2.1%), which passes the limit of 3% that was set beforehand, as do its trends."], "members": [{"member": "e⁻ + CrCl2 → CrCl⁺ + Cl + 2 e⁻", "ωB97M-V": 12.01, "PBE0-D3(BJ)": 12.08, "r²SCAN-D4": 12.29, "B2GP-PLYP-D3(BJ)": 12.0, "CCSD(T)": 12.12}, {"member": "e⁻ + CrOCl2 → CrOCl⁺ + Cl + 2 e⁻", "note": "The methods disagree on the spin of CrOCl⁺: the singlet is lower in B2GP-PLYP-D3(BJ), by up to 0.48 eV. The relaxed CrOCl⁺ is taken as the triplet in every method. In the reference determinant of B2GP-PLYP-D3(BJ), CrOCl2 is a mixture of spins (⟨S²⟩ is 2.37, against 2.00 for a pure triplet), which makes B2GP-PLYP-D3(BJ) less sure. Its own record has more doubts.", "ωB97M-V": 12.83, "PBE0-D3(BJ)": 12.86, "r²SCAN-D4": 13.01, "B2GP-PLYP-D3(BJ)": 13.14, "CCSD(T)": 12.9}, {"member": "e⁻ + CrO2Cl2 → CrO2Cl⁺ + Cl + 2 e⁻", "ωB97M-V": 13.55, "PBE0-D3(BJ)": 13.63, "r²SCAN-D4": 13.75, "B2GP-PLYP-D3(BJ)": 13.42, "CCSD(T)": 13.52}], "agreement": {"margin": 0.05, "all methods": {"on_each_member's_sign": {"agree": 3, "disagree": 0}, "on_each_pair's_order": {"agree": 3, "disagree": 0}}, "PBE0-D3(BJ) against ωB97M-V": {"on_each_member's_sign": {"agree": 3, "disagree": 0}, "on_each_pair's_order": {"agree": 3, "disagree": 0}, "mean_difference": 0.06, "mean_absolute_difference_as_percent_of_the_mean_size": 0.5, "mean_absolute_difference_in_changes_between_members_as_percent_of_their_mean_size": 3.2}, "r²SCAN-D4 against ωB97M-V": {"on_each_member's_sign": {"agree": 3, "disagree": 0}, "on_each_pair's_order": {"agree": 3, "disagree": 0}, "mean_difference": 0.22, "mean_absolute_difference_as_percent_of_the_mean_size": 1.7, "mean_absolute_difference_in_changes_between_members_as_percent_of_their_mean_size": 6.5}, "B2GP-PLYP-D3(BJ) against ωB97M-V": {"on_each_member's_sign": {"agree": 3, "disagree": 0}, "on_each_pair's_order": {"agree": 3, "disagree": 0}, "mean_difference": 0.0567, "mean_absolute_difference_as_percent_of_the_mean_size": 1.2, "mean_absolute_difference_in_changes_between_members_as_percent_of_their_mean_size": 28.6}, "CCSD(T) against ωB97M-V": {"on_each_member's_sign": {"agree": 3, "disagree": 0}, "on_each_pair's_order": {"agree": 3, "disagree": 0}, "mean_difference": 0.05, "mean_absolute_difference_as_percent_of_the_mean_size": 0.5, "mean_absolute_difference_in_changes_between_members_as_percent_of_their_mean_size": 9.1}}}, {"quantity": "the threshold at 0 K of dissociative attachment, with the electron on what remains, in eV", "methods_and_checks": ["A threshold is the least energy that an electron has to bring for the parts at rest, with no barrier or resonance calculated, and a negative one means that the step gives out energy. Single points in PySCF, in a triple-zeta basis with diffuse functions (quadruple zeta for CCSD(T)), on ωB97X-D3(BJ) structures, with a shared spin–orbit shift and, unless the value is vertical, zero-point energy. A member may never have been made. Each ion has the lowest form that any start reached. Other isomers weren't searched for, and may lie lower. Thresholds of attachment aren't checked against measurements."], "members": [{"member": "e⁻ + CrCl2 → CrCl⁻ + Cl", "note": "The quintet of CrCl⁻ lies too close to its septet to be sure of its spin.", "ωB97M-V": 2.77, "PBE0-D3(BJ)": 2.62, "r²SCAN-D4": 2.65, "B2GP-PLYP-D3(BJ)": 2.69, "CCSD(T)": 2.81}, {"member": "e⁻ + CrOCl2 → CrOCl⁻ + Cl", "note": "CCSD(T) is unsure, since its triples move it by 0.78 eV for this value. In the reference determinant of B2GP-PLYP-D3(BJ), CrOCl2 is a mixture of spins (⟨S²⟩ is 2.37, against 2.00 for a pure triplet), which makes B2GP-PLYP-D3(BJ) less sure.", "ωB97M-V": 1.6, "PBE0-D3(BJ)": 1.66, "r²SCAN-D4": 2.02, "B2GP-PLYP-D3(BJ)": 1.81, "CCSD(T)": 1.94}, {"member": "e⁻ + CrO2Cl2 → CrO2Cl⁻ + Cl", "note": "ωB97M-V is 0.87 eV from CCSD(T) for this value, so the main value is unsure. CCSD(T) is unsure, since its triples move it by 1.41 eV for this value. Its own record has more doubts.", "ωB97M-V": -0.89, "PBE0-D3(BJ)": -0.6, "r²SCAN-D4": 0.29, "B2GP-PLYP-D3(BJ)": 1.3, "CCSD(T)": -0.02}], "agreement": {"margin": 0.05, "all methods": {"on_each_member's_sign": {"agree": 2, "disagree": 1}, "on_each_pair's_order": {"agree": 3, "disagree": 0}}, "PBE0-D3(BJ) against ωB97M-V": {"on_each_member's_sign": {"agree": 3, "disagree": 0}, "on_each_pair's_order": {"agree": 3, "disagree": 0}, "mean_difference": 0.0667, "mean_absolute_difference_as_percent_of_the_mean_size": 9.5, "mean_absolute_difference_in_changes_between_members_as_percent_of_their_mean_size": 12.0}, "r²SCAN-D4 against ωB97M-V": {"on_each_member's_sign": {"agree": 2, "disagree": 1}, "on_each_pair's_order": {"agree": 3, "disagree": 0}, "mean_difference": 0.493, "mean_absolute_difference_as_percent_of_the_mean_size": 32.7, "mean_absolute_difference_in_changes_between_members_as_percent_of_their_mean_size": 35.5}, "B2GP-PLYP-D3(BJ) against ωB97M-V": {"on_each_member's_sign": {"agree": 2, "disagree": 1}, "on_each_pair's_order": {"agree": 3, "disagree": 0}, "mean_difference": 0.773, "mean_absolute_difference_as_percent_of_the_mean_size": 47.1, "mean_absolute_difference_in_changes_between_members_as_percent_of_their_mean_size": 62.0}, "CCSD(T) against ωB97M-V": {"on_each_member's_sign": {"agree": 2, "disagree": 0, "too_close_to_tell": 1}, "on_each_pair's_order": {"agree": 3, "disagree": 0}, "mean_difference": 0.417, "mean_absolute_difference_as_percent_of_the_mean_size": 23.8, "mean_absolute_difference_in_changes_between_members_as_percent_of_their_mean_size": 22.7}}}]}